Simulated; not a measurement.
{"formula": "BaTi8O16", "space_group": "C2/c", "property": "orbital make-up of the electronic states", "method": {"name": "r²SCAN+U (U = 1.4 eV on Ti), with Löwdin's projections of the states", "program": "our DFT code", "known_error": "In our tests on eleven compounds of Cr to Ni, VASP's U, which acts on other orbitals than our DFT code's, gave the d states 1 to 9 points more of the valence edge, in one made the lowest empty state another band's, and moved the d states' centre up by up to 0.4 eV and the anion's p down by up to 0.6 in the five where those were compared, while another choice of orbitals often changes a share by 10 to 60% of itself."}, "notes": ["Our DFT code projects the states on free atoms' orbitals, made orthogonal by Löwdin's method, and our own script averages over energy, so counts and shares are approximate.", "A shell's centre is the mean energy of the middle 80% of its filled states, over all its element's atoms, and its marks are the means around their 10% and 90% points. Its count includes its share of the bonds, so a formally empty shell has one too.", "What a shell has below the lowest energy that is counted, as in the 2s bands of N, O and F, is left out, so its count can be short.", "Energies are from the valence-band top, and states are counted down to −12 eV, or −17 for Ba 5p. A shell may have gaps between its marks, so its centre is a mean and needn't be a level. Weight in a distant band can pull a mark far out, and the centre too.", "The U lowers the filled states of the shell that it acts on and raises the empty ones, so these figures depend on its size.", "The shares of the highest filled and the lowest empty state are means over any states that are degenerate with them. Those within 0.3 eV can differ, since a flatter band nearby can outweigh that state.", "The rest of the states lies in shells that aren't named, such as most elements' outer s, or in no orbital, as between the atoms. Most metals' empty p shells aren't projected on, so their neighbours' counts and shares take in part of that weight.", "The empty d shell of Ba is projected on for the shares, and not for the counts.", "The d shell of Ba is wide enough to take in part of the neighbours' states, so its weight in the filled states can be too high.", "These states are calculated without spin–orbit coupling, which would split Ba 5p.", "The remaining notes are on the crystal's structure and ground state.", "r²SCAN+U can choose the wrong magnetic order, or give one to a crystal that really has none.", "A U can give moments to a compound with one d electron that really has none, as it does the metal SrVO₃, and VO₂, whose ions really pair."], "caution": "The crystal's structure or ground state is in some doubt; see the notes after the results.", "structure": {"cell": {"a": 20.043, "b": 5.958, "c": 14.206, "beta": 133.7}, "sites": [["Ba", "4e", 0, 0.1285, 0.25], ["Ti", "8f", 0.0867, 0.3678, 0.0758], ["Ti", "8f", 0.0937, 0.1208, 0.5907], ["Ti", "8f", 0.2311, 0.3754, 0.8902], ["Ti", "8f", 0.2442, 0.1246, 0.3981], ["O", "8f", 0.0234, 0.1273, 0.9493], ["O", "8f", 0.0251, 0.378, 0.4537], ["O", "8f", 0.1421, 0.1386, 0.2143], ["O", "8f", 0.1473, 0.3877, 0.7112], ["O", "8f", 0.1791, 0.3727, 0.4091], ["O", "8f", 0.1801, 0.1222, 0.9072], ["O", "8f", 0.1903, 0.1223, 0.5872], ["O", "8f", 0.1928, 0.371, 0.0934]], "relaxed_in": "r²SCAN+U (U = 1.4 eV on Ti)", "starting_structure": "a calculated one from the Materials Project"}, "values": {"filled_shells": {"Ba 5p": {"electrons_per_atom": 5.9, "centre_eV": -13.46, "lower_mark_eV": -13.5, "upper_mark_eV": -13.4}, "Ti 3d": {"electrons_per_atom": 1.9, "centre_eV": -5.47, "lower_mark_eV": -6.9, "upper_mark_eV": -1.6}, "O 2p": {"electrons_per_atom": 4.9, "centre_eV": -4.99, "lower_mark_eV": -6.8, "upper_mark_eV": -3.4}}, "shares_within_0.3_eV_of_the_valence_band_top_percent": {"Ti 3d": 85, "O 2p": 13, "the rest": 2}, "shares_within_0.3_eV_of_the_conduction_band_bottom_percent": {"Ti 3d": 88, "O 2p": 9, "the rest": 2}, "shares_of_the_highest_filled_state_percent": {"Ti 3d": 85, "O 2p": 13, "the rest": 2}, "shares_of_the_lowest_empty_state_percent": {"Ti 3d": 83, "O 2p": 11, "Ba 5d": 1, "the rest": 5}}, "ground_state": {"method": "r²SCAN+U", "program": "our DFT code", "energy_above_hull_meV_per_atom": 3, "magnetic_order": "antiferromagnetic"}, "notes_on_the_results": {"notes": ["The highest energy at which Ba 5p holds most of the states is −13.41 eV, and the next band begins 5.85 eV above that.", "The remaining notes are on the crystal's structure and ground state.", "The crystal's relaxation began in space group C2 with 50 atoms in the primitive cell, and ended within 0.03 Å of the higher symmetry of space group C2/c.", "The electrons with a U may settle in several states, and this is the lowest that a search found in this cell."]}, "run_times": {"this_property": ["Our DFT code, r²SCAN+U single point with density of states, 2 runs (100 atoms, 3×3×3 k-mesh, 180-point k-mesh for the density of states, spin-polarised): 52 to 75 min each on 32 vCPUs.", "Of these, the runs added for the analysis of the shells (methods run: r²SCAN+U) used 28 vCPU-hours.", "Of these, the runs added for the analysis of the band edges (methods run: r²SCAN+U) used 40 vCPU-hours.", "A calculation may also rest on runs that weren't added for it."]}}